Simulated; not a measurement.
{"formula": "Sr3Ga2As4", "space_group": "C2/c", "property": "band gap under pressure", "method": {"name": "r²SCAN+rVV10, from cells of slightly less and more volume with the shape and atoms relaxed, at 0 K", "program": "dft", "known_error": "In our tests of r²SCAN on nine mostly stiff crystals without moments, the gap's dE/d ln V was on average 1.0 eV from the measured one and its dE/dP 7 meV per GPa, though a soft crystal's error per GPa can be many times that."}, "caution": "Some of these results are doubtful; see the notes after them.", "structure": {"cell": {"a": 13.494, "b": 10.486, "c": 6.786, "beta": 90.34}, "sites": [["Sr", "4e", 0, 0.1003, 0.25], ["Sr", "8f", 0.1231, 0.3727, 0.9656], ["Ga", "8f", 0.2037, 0.1206, 0.583], ["As", "8f", 0.1169, 0.3249, 0.477], ["As", "8f", 0.1563, 0.0848, 0.9282]], "relaxed_in": "r²SCAN+rVV10", "starting_structure": "a calculated one from the Materials Project"}, "values": {"gap_slope_with_pressure_meV_per_GPa": -8.0, "gap_slope_with_log_volume_eV": 0.39, "least_direct_gap_slope_with_log_volume_eV": 0.29, "hydrostatic_bulk_modulus_GPa": 49.1}, "ground_state": {"method": "r²SCAN+rVV10", "program": "dft", "energy_above_hull_meV_per_atom": 0, "band_gap_eV": 1.07, "magnetic_order": "none"}, "notes_on_the_results": {"notes": ["With 2% less and more volume (steps of 0.02 in ln V), and the shape and atoms relaxed, the pressure changes by +1.02 and −0.94 GPa, which is a bulk modulus of 49.1 GPa. Each 1% of volume changes a by 0.30%, b by 0.26% and c by 0.43%, and the angles too.", "The r²SCAN+rVV10 gap changes by −9 meV when squeezed and by +7 meV when stretched, so dE/d ln V is 0.39 eV and dE/dP is −8.0 meV per GPa.", "The least direct gap changes by −8 meV when squeezed and by +4 meV when stretched, so its dE/d ln V is 0.29 eV and its dE/dP is −5.9 meV per GPa. The two sides differ, so that slope is rough.", "A slope of under 1 eV in the volume is within the method's error, so even its sign is unsure.", "The remaining notes are on the crystal's structure and ground state.", "At its size, the gap in r²SCAN+rVV10 is typically 20 to 40% too narrow, by our tests, and can be under half the real one."]}, "run_times": {"this_property": ["r²SCAN+rVV10 relaxation in a fixed cell, 7 runs (18 atoms, 90 k-points): from 15 s (1 step) to 35 s (4 steps) on 16 vCPUs (AMD EPYC), summing to 3.2 min.", "r²SCAN+rVV10 single point with band energies, 3 runs (18 atoms, 24 k-points, bands at 32 k-points): 12 to 19 s each on 16 vCPUs (AMD EPYC), summing to 49 s.", "Together these used 64 vCPU-minutes."]}}